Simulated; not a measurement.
{"formula": "Ba2ScSbO6", "space_group": "Fm-3m", "property": "point defect", "of": {"defect": "Sc on Sb's site"}, "method": {"name": "r²SCAN supercell at one k-point, searched from several starting structures in PBEsol, relaxed in VASP, given its energies by single points in our DFT code, corrected for its size, and set against HSE06's band edges", "program": "VASP 6.6.1 for the supercells' structures, with our DFT code for their energies, our DFT code for the band edges and the permittivity, and pydefect 0.10.1 for the correction", "known_error": "This sort of defect wasn't checked systematically, but donors' levels deeper than 0.1 eV were 0.4 eV from measured ones on average, and anion vacancies' 0.6 eV; formation energies were 0.5 eV off for Schottky and Frenkel pairs, nearly all in halides, and a like calculation of neutral oxygen vacancies was 0.8 eV off. All those tests but the oxygen vacancies' had VASP's energies for the supercells, and not our DFT code's. The cells weren't relaxed again in our DFT code, which would usually change the energies only slightly."}, "notes": ["Where Sc has a partly filled d or f shell, its levels are less sure, since r²SCAN misplaces such a shell.", "The remaining notes are on the crystal's structure and ground state.", "The gap in r²SCAN is typically 20 to 30% too narrow, by our tests."], "caution": "Some of these results are doubtful; see the notes after them.", "structure": {"cell": {"a": 8.221}, "sites": [["Ba", "8c", 0.25, 0.25, 0.25], ["Sc", "4a", 0, 0, 0], ["Sb", "4b", 0.5, 0.5, 0.5], ["O", "24e", 0.257, 0, 0]], "relaxed_in": "r²SCAN", "starting_structure": "a calculated one from the Materials Cloud three-dimensional crystals database, as copied in the data set Massive Atomic Diversity"}, "values": {"host_band_gap_eV": 5.34, "stable_charges": null, "transition_levels": [{"charges": "+1/0", "above_valence_band_eV": null, "below_conduction_band_eV": null}, {"charges": "0/-1", "above_valence_band_eV": null, "below_conduction_band_eV": null}, {"charges": "-1/-2", "above_valence_band_eV": 1.08, "below_conduction_band_eV": 4.26}], "formation_energy_with_fermi_level_at_valence_band_top_eV": {"+1": null, "0": null, "-1": 2.64, "-2": 3.73}, "formation_energy_with_fermi_level_in_mid_gap_eV": -1.62, "growth_for_these_energies": {"favours_the_defect": "most", "chemical_potentials_from_elements_at_0_K_eV": {"Sc": -8.24, "Sb": -5.71}, "in_equilibrium_with": ["O₂ gas at 1000 K and 1 bar", "solid Ba₃Sc₄O₉ (structure by analogy)", "solid Ba₃Sc₂O₆ from OQMD"]}, "opposite_growth": {"chemical_potentials_from_elements_at_0_K_eV": {"Sc": -7.61, "Sb": -0.75}, "in_equilibrium_with": ["solid Ba₄Sb₂O₉ (structure by analogy)", "solid Ba₂Sb₂O₅ from the Materials Project", "solid BaSb₂O₆ from the Materials Project"], "adds_to_formation_energy_eV": 4.34}, "unpaired_electrons": {"+1": 1, "0": 0, "-1": 1, "-2": 0}}, "ground_state": {"method": "r²SCAN", "program": "our DFT code", "energy_above_hull_meV_per_atom": 0, "magnetic_order": "none"}, "notes_on_the_results": {"notes": ["Charges from +2 to −2 were calculated, in a supercell of 60 atoms whose images lie 10.1 Å apart. There, at one mean-value k-point, away from Γ, VASP relaxed 16 defect structures with PBEsol, and then, with r²SCAN, the best at each charge that the defect held. A relaxation stops, often at its first step in the second functional, once it is predicted to gain under 4 meV more in the first or 8 meV in the second, and that gain is counted. One that runs out of steps may have up to 50 meV left. The size correction (after Kumagai and Oba) uses a static permittivity of 20.", "Aligned by the mean electrostatic potential, HSE06's valence-band top lies 0.79 eV below r²SCAN's, and its conduction-band bottom 0.46 eV above r²SCAN's, whose gap is 4.09 eV with the supercell's settings. These values leave out spin–orbit coupling, which hardly changes the ground state's gap. Unless it is said below, a deep level stays put while those edges move, so its depth changes by that edge's shift.", "The formation energies and levels are from single points in our DFT code with r²SCAN, at the same k-point, on the structures that VASP relaxed: the perfect cell's and the defect's at charges of +1, 0, −1 and −2, and also as the trapped hole distorts it. The elements' energies are our DFT code's too, as the chemical potentials are. The structures, the spins, the orbitals that decide which states count and the relaxation that follows a capture are VASP's. So are r²SCAN's own gap and band edges above.", "It isn't clear whether one of its orbitals shifts with a band edge from r²SCAN to HSE06, which leaves its donor level (between 4.71 and 5.34 eV below the conduction-band bottom) unsettled.", "At a charge of −2, it has 6 O at 2.11 Å, where Sb had 6 O at 2.00 Å. At a charge of −1, with one unpaired electron and 57% of the atoms' spin on six O, it has 6 O at 2.10 Å, where Sb had 6 O at 2.00 Å. At a charge of +1, with one unpaired electron and 51% of the atoms' spin on four O, it has 6 O at 1.97 to 2.11 Å, where Sb had 6 O at 2.00 Å, and lies 0.3 Å off the site, and 2 O atoms have moved 0.7 Å off their sites, and two O have formed a bond of 1.49 Å.", "The following capture's numbers are only for information, and aren't settled, since its level may in truth be shallow. At a charge of −1 the defect can capture an electron from the conduction-band bottom, which frees 4.26 eV. The atoms then move, by 1.2 amu^½ Å in mass-weighted distance, and give 0.50 eV to phonons, so the emission peaks at 3.76 eV. Of that relaxation, 0.38 eV is the correction for the cell's size, mostly for the ions' polarisation beyond it. The motion and its forces are only those within the cell. By the forces that set off that motion, the phonons' mean energy is 58 meV, and so the Huang–Rhys factor is 8.6. That makes the band 0.40 eV wide at half its height in the cold, and 0.45 eV at 300 K. The two states' parabolas cross 7.1 eV up, which is the classical barrier to capture without light. Any error in HSE06's gap passes into these energies.", "The closed shell at a charge of 0 came out unstable beside a stable open one, from whose structure it wasn't started. So a lower form or spin of it may have been missed, and its energy and levels aren't settled.", "These numbers aren't settled, and are only for information. The charges that came out stable are +1, −1 and −2. With the Fermi level at the valence-band top, the formation energy came out at 1.36 eV at a charge of +1 and 2.13 eV at 0. Counted from the valence-band top, the runs put the level (+1/−1) at 0.64 eV.", "O₂ is taken as no richer than at 1000 K and 1 bar, and all else is at 0 K. With the Fermi level less than 3.48 eV below the conduction-band bottom its energy is below zero, so it would form until it had pushed the Fermi level back.", "The depth of the level (−1/−2) is nearly all the valence-band top's move to HSE06's and the size correction, so it may in truth be shallow. Its structure at a charge of 0 isn't described here, and may differ by bonds that are broken or made. Only the nearest neighbours are listed, so longer bonds may be left out. HSE06 often makes so wide a gap too narrow, by a few tenths of an eV or, in the widest, by over 2 eV, so levels may lie further from one edge or both than is given, and one just inside the true gap may be missed. The edges' error also passes into the formation energies of charged states, and of those with a shallow or localised carrier."]}, "run_times": {"this_property": ["Our DFT code, HSE06 single point (10 atoms, 4×4×4 k-mesh): 12 s on 16 vCPUs (Intel Xeon).", "Our DFT code, r²SCAN single point with band energies (10 atoms, 5×5×5 k-mesh, bands at 4 k-points): 8 s on 4 vCPUs (Intel Xeon).", "Our DFT code, r²SCAN DFPT Γ-point phonons, permittivity and Born charges with their ground state (10 atoms, 4×4×4 k-mesh, further k-points of its own for the field's response): 37 s on 4 vCPUs (AMD EPYC).", "pydefect, finite-size charge corrections, 23 runs: 2 to 5 s each on 4 vCPUs, summing to 73 s.", "Our DFT code, r²SCAN single point, 6 runs (60 atoms, 1 k-point): from 9 s (charged cell) to 23 s on 4 vCPUs (Intel Xeon), summing to 93 s.", "Our DFT code, r²SCAN single point with band energies (10 atoms, 5×5×5 k-mesh, bands at 16 k-points): 16 s on 4 vCPUs (Intel Xeon).", "Its runs, timed or not, include those on the perfect crystal, and any on an element, but not those behind its hull of competing phases."]}}